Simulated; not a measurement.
{"reaction": "BiH2(iBu) → BiH3 + Me2C=CH2", "what": "β-Hydride elimination from iBu in dihydrido(isobutyl)bismuth, in the gas", "ligands": {"iBu": "isobutyl"}, "about": "Each species is calculated as one uncharged molecule in vacuum, in its lowest form found, whatever its form in a real solid, liquid or vapour. Molecules are chosen to fill series, and some have never been made.", "series": ["β-Hydride elimination from iBu in MH2(iBu), in the gas", "β-Hydride elimination from X in BiH2X, in the gas"], "method": {"program": "The DFT code, in Gaussian basis sets, with all electrons and scalar relativity (X2C).", "structures": "Shapes, conformers and spins were searched with the learned potential OrbMol-v2. The lowest few of each spin were then relaxed in PBE0-D3(BJ), which also gave the harmonic vibrations. That used x2c-TZVPPall on C and H, and the energies' basis on other atoms.", "energies": "Single points on those structures, each with a search for lower electronic states, in x2c-TZVPPall (quadruple zeta from K on) with added diffuse functions, and with no counterpoise correction. Open shells are unrestricted, and so is a singlet where that lowers it. Each species has the spin that is lowest in ωB97M-V, which is the main method. ωB97M(2) is a double hybrid.", "CCSD(T)": "On restricted Hartree–Fock orbitals, in x2c-TZVPPall, plus MP2's change on going to x2c-QZVPPall with added diffuse functions. Hf to Hg instead have cc-pwCVTZ-PP and cc-pwCVQZ-PP, with core potentials. The valence is correlated, with any shells just under it, and the rest is frozen. It isn't extrapolated to a complete basis.", "thermal_terms": "An ideal gas at 1 bar, of rigid rotors with PBE0-D3(BJ)'s unscaled harmonic vibrations. The entropy of modes under about 100 cm⁻¹ is damped by Grimme's formula. Only one conformer counts, so entropies and free energies of floppy molecules are rough. All the methods share these terms, and the spin–orbit shift.", "charges_and_bond_orders": "Intrinsic charges and spin populations come from the DFT code's own form of intrinsic atomic orbitals, and bond orders are Wiberg–Mayer indices in similar orbitals.", "spin_orbit_coupling": "Its shift is that of self-consistent two-component PBE0, in a triple-zeta basis with spin–orbit core potentials on heavy atoms. A light degenerate radical has its first-order lowering instead, and a free F, Cl or Br atom has its hydride's shift plus that lowering (an atom's from the DFT code's built-in PBE atom)."}, "check_against_measurements": "This kind of step is unchecked, as the check had no such case. On 16 measured enthalpies of reductive elimination (of H2, CH4, SiH4 or a halogen, mostly from groups 13 and 14), ωB97M-V is off by a mean of 11 kJ/mol (3.7%), and passes the marks that were set beforehand.", "check_of_the_search": "Of 139 random reactions that were searched again, with 2.5 times the effort and other random starts, 0 of 263 species and 2 of 32 saddles came out over 4 kJ/mol lower. The largest fall in a barrier was 41 kJ/mol (13%). The reaction enthalpies moved by a mean of 0.1 kJ/mol (0.04%). That leaves out 1 whose repeat hadn't ended.", "products_less_reactants": {"enthalpy_at_298_K_kJ_per_mol": {"ωB97M-V": 77.5, "PBE0-D3(BJ)": 87.3, "r²SCAN-D4": 78.6, "ωB97M(2)": 82.9, "CCSD(T)": 81.8}, "agreement": "The 5 values agree on its sign. They span 10 kJ/mol, or 13% of ωB97M-V's.", "its_parts_kJ_per_mol": {"ωB97M-V electronic energy": 95.0, "spin–orbit shift": 0.9, "PBE0-D3(BJ) zero-point energy": -21.7, "heating to 298 K": 3.2}, "PBE0-D3(BJ)_entropy_at_298_K_J_per_mol_K": 148, "ωB97M-V_Gibbs_energy_at_1_bar_kJ_per_mol": {"298 K": 33, "500 K": 2, "700 K": -28}, "D3(BJ)_dispersion's_part_of_PBE0's_value_kJ_per_mol": 13.8}, "barrier": {"path": "One step, in the reactant's spin, in which a hydrogen moves from the ligand's β carbon to the centre, through a four-membered ring. No other mechanism was searched, and one may be faster.", "search": "It's the lowest found in 80 tries with the learned potential OrbMol-v2, refined in PBE0-D3(BJ). It was followed downhill to both sides in PBE0-D3(BJ) too.", "check_against_measurements": "This reaction counts as unchecked, as the check had too few cases like it. A check on 9 measured activation energies (of β-hydride elimination from alkyls of B, Al and Ga, and of the decay of SiH4, Si2H6 and GeH4) missed its marks, as only 5 gave a saddle in PBE0. With ωB97M-V added for such saddles, 9 of the same cases give one, and ωB97M-V is off by a mean of 10 kJ/mol (6.3%), and most on Si2H6, whose saddle lies under its products. Its changes between like molecules are 83% off, and too few are clear for a verdict.", "from_the_separate_reactants_to_the_saddle_without_tunnelling": {"enthalpy_at_298_K_kJ_per_mol": {"ωB97M-V": 226.8, "PBE0-D3(BJ)": 205.0, "r²SCAN-D4": 190.2, "ωB97M(2)": 223.9, "CCSD(T)": 206.8}, "agreement": "The 5 values agree on its sign. They span 37 kJ/mol, or 16% of ωB97M-V's.", "its_parts_kJ_per_mol": {"ωB97M-V electronic energy": 248.3, "spin–orbit shift": -2.9, "PBE0-D3(BJ) zero-point energy": -18.9, "heating to 298 K": 0.2}, "PBE0-D3(BJ)_entropy_at_298_K_J_per_mol_K": 1, "ωB97M-V_Gibbs_energy_at_1_bar_kJ_per_mol": {"298 K": 226, "500 K": 225, "700 K": 224}, "D3(BJ)_dispersion's_part_of_PBE0's_value_kJ_per_mol": 0.3}, "saddle_in_PBE0-D3(BJ)": {"imaginary_wavenumber_cm⁻¹": 775, "breaking": [{"bond": "C–H", "length_Å": 1.342, "order": 0.47}, {"bond": "Bi–C", "length_Å": 2.98, "order": 0.55}], "forming": [{"bond": "Bi–H", "length_Å": 2.009, "order": 0.5}], "moving_hydrogen's_intrinsic_charge_e": 0.06, "centre's_intrinsic_charge_e": 0.27, "atoms_Å": "Bi 0.000 0.000 0.000; H 0.215 1.702 0.652; H 1.519 0.195 -0.911; C 0.395 -3.816 0.450; C 1.031 -2.793 -0.476; C 2.544 -2.867 -0.568; C 0.332 -2.465 -1.641; H 0.830 -3.768 1.449; H -0.680 -3.652 0.535; H 0.555 -4.823 0.057; H 0.942 -1.740 0.350; H 3.003 -2.803 0.420; H 2.843 -3.815 -1.021; H 2.937 -2.055 -1.180; H -0.714 -2.717 -1.757; H 0.835 -2.028 -2.493"}}, "rates": {"method": "Transition-state theory for this one path, with no tunnelling or recrossing. It's capped where the step or its reverse would outrun the collisions of hard spheres 5 Å across. It's the forward rate alone, in the high-pressure limit, so a small molecule at a reactor's pressure can be far slower, and a surface far faster. The rates aren't checked against measurements, and an error of 10 kJ/mol changes one 8-fold at 300 °C. The methods share their entropies, whose error can be tenfold too, and isn't in the spread.", "200 °C": {"log10_of_the_rate_per_s": {"ωB97M-V": -11.9, "PBE0-D3(BJ)": -9.5, "r²SCAN-D4": -7.9, "ωB97M(2)": -11.6, "CCSD(T)": -9.7}, "spread_across_methods_in_powers_of_ten": 4.0, "in_ωB97M-V": {"set_by": "the saddle", "ΔH_kJ_per_mol": 227, "log10_of_the_prefactor_of_exp(−ΔH/RT)_per_s": 13.2}}, "300 °C": {"log10_of_the_rate_per_s": {"ωB97M-V": -7.4, "PBE0-D3(BJ)": -5.4, "r²SCAN-D4": -4.1, "ωB97M(2)": -7.1, "CCSD(T)": -5.6}, "spread_across_methods_in_powers_of_ten": 3.3, "in_ωB97M-V": {"set_by": "the saddle", "ΔH_kJ_per_mol": 228, "log10_of_the_prefactor_of_exp(−ΔH/RT)_per_s": 13.3}}, "400 °C": {"log10_of_the_rate_per_s": {"ωB97M-V": -4.2, "PBE0-D3(BJ)": -2.6, "r²SCAN-D4": -1.4, "ωB97M(2)": -4.0, "CCSD(T)": -2.7}, "spread_across_methods_in_powers_of_ten": 2.8, "in_ωB97M-V": {"set_by": "the saddle", "ΔH_kJ_per_mol": 228, "log10_of_the_prefactor_of_exp(−ΔH/RT)_per_s": 13.4}}}, "species": [{"species": "BiH2(iBu)", "name": "dihydrido(isobutyl)bismuth", "formula": "C4H11Bi", "spin": "singlet", "starts_relaxed": {"by the learned potential": 32, "by DFT, until clearly higher": 3}, "in_PBE0-D3(BJ)": {"bonds_to_the_centre": [{"ligand": "H", "count": 2, "distances_Å": {"Bi–H": 1.789}, "bond_order": 0.98, "relaxed_force_constant_N_per_m": 195, "ligand's_intrinsic_charge_e": -0.11}, {"ligand": "iBu", "count": 1, "distances_Å": {"Bi–C": 2.279}, "bond_order": 0.94, "relaxed_force_constant_N_per_m": 163, "ligand's_intrinsic_charge_e": -0.17}], "angles_degrees": {"C–Bi–H": [91, 93], "H–Bi–H": [90]}, "centre's_charge_e": {"intrinsic": 0.38, "Bader": 0.84}, "dipole_moment_D": 1.23, "highest_filled_level_eV": -6.87, "orbital_gap_eV": 6.41, "zero_point_energy_kJ_per_mol": 351.7, "entropy_at_298_K_J_per_mol_K": 383, "strongest_harmonic_infrared_bands_[cm⁻¹,km/mol]": [[1337, 36], [1814, 506], [3033, 34], [3104, 76], [3121, 51]], "atoms_Å": "Bi 0.000 0.000 0.000; H -1.283 1.226 -0.229; H -1.171 -1.306 -0.356; C 0.298 -2.453 2.573; C 0.477 -1.010 3.021; C 1.941 -0.600 2.975; C -0.412 -0.054 2.241; H 0.864 -3.136 3.209; H -0.752 -2.752 2.602; H 0.652 -2.592 1.547; H 0.155 -0.952 4.071; H 2.551 -1.249 3.605; H 2.337 -0.667 1.957; H 2.077 0.428 3.317; H -0.272 0.976 2.574; H -1.466 -0.306 2.349"}}, {"species": "BiH3", "name": "bismuth trihydride", "formula": "H3Bi", "spin": "singlet", "starts_relaxed": {"by the learned potential": 16, "by DFT, until clearly higher": 3}, "in_PBE0-D3(BJ)": {"bonds_to_the_centre": [{"ligand": "H", "count": 3, "distances_Å": {"Bi–H": 1.785}, "bond_order": 0.99, "relaxed_force_constant_N_per_m": 199, "ligand's_intrinsic_charge_e": -0.1}], "angles_degrees": {"H–Bi–H": [90]}, "centre's_charge_e": {"intrinsic": 0.28, "Bader": 0.84}, "dipole_moment_D": 1.04, "highest_filled_level_eV": -7.7, "orbital_gap_eV": 7.14, "zero_point_energy_kJ_per_mol": 46.7, "entropy_at_298_K_J_per_mol_K": 241, "strongest_harmonic_infrared_bands_[cm⁻¹,km/mol]": [[755, 44], [775, 25], [1829, 207], [1839, 478]], "atoms_Å": "Bi 0.000 0.000 0.000; H 1.540 -0.833 -0.344; H 0.886 1.495 0.410; H 0.079 -0.530 1.702"}}, {"species": "Me2C=CH2", "name": "isobutene", "formula": "C4H8", "smiles": "C=C(C)C", "spin": "singlet"}], "run_times": ["search over shapes, conformers and spins, with the learned potential OrbMol-v2, 3 runs (4 to 16 atoms): 15 to 70 s each on 4 vCPUs (AMD EPYC, Intel Xeon).", "PBE0-D3(BJ) relaxations and vibrations, in the DFT code (16 atoms): 204 s on 8 vCPUs (AMD EPYC).", "single points in four functionals, with PBE0's charges and bond orders, in the DFT code, 2 runs (16 atoms): 106 to 282 s each on 8 vCPUs (AMD EPYC).", "PBE0-D3(BJ) relaxations and vibrations, in the DFT code, 2 runs (4 to 12 atoms): 16 to 51 s each on 4 vCPUs (AMD EPYC).", "single points in four functionals, with PBE0's charges and bond orders, in the DFT code, 2 runs (4 to 12 atoms): 17 to 53 s each on 4 vCPUs (AMD EPYC).", "PBE0 single points without and with spin–orbit coupling, in the DFT code, 4 runs (4 to 16 atoms): 3 to 12 s each on 4 vCPUs (AMD EPYC).", "CCSD(T) in a triple-zeta basis, and MP2 in a quadruple-zeta one, in the DFT code, 2 runs (16 atoms): 91 to 116 s each on 16 vCPUs (AMD EPYC).", "CCSD(T) in a triple-zeta basis, and MP2 in a quadruple-zeta one, in the DFT code, 2 runs (4 to 12 atoms): 10 to 16 s each on 8 vCPUs (AMD EPYC).", "search for the saddle point, with the learned potential OrbMol-v2, 2 runs (16 atoms): 543 to 717 s each on 4 vCPUs (AMD EPYC).", "PBE0-D3(BJ) saddle search and vibrations, in the DFT code (16 atoms): 521 s on 8 vCPUs (AMD EPYC)."]}